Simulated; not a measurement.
{"title": "Co-reactant's ligand exchange, on α-cristobalite SiO₂(101) with 4.9 single silanols per nm²: first Ta(NtBu)(NEtMe)₃ binds at O–H and loses NEtMe as HNEtMe; and in this step H₂O replaces the grafted group's NEtMe with OH, releasing HNEtMe", "sort": "co-reactant's ligand exchange", "process": "Steps of this sort occur in a co-reactant's half-cycle of atomic layer deposition. These molecules and this surface are one of many combinations that were calculated for comparison, and need not be a working process.", "equation": "O–Ta(NtBu)(NEtMe)₂* + H₂O → O–Ta(NtBu)(NEtMe)(OH)* + HNEtMe", "notation": "A star marks what is bound to the surface. The atoms before a grafted atom count the surface's hydrogens that its ligands have taken, and it may be bonded to more. NtBu is tert-butylimido and NEtMe is ethylmethylamido.", "surface": "α-cristobalite SiO₂(101) with 4.9 single silanols per nm², carrying the product of O–H* + Ta(NtBu)(NEtMe)₃ → O–Ta(NtBu)(NEtMe)₂* + HNEtMe. As first prepared, its Ta atom was bonded to one O of the face's own", "molecules": ["Ta(NtBu)(NEtMe)₃, (tert-butylimido)tris(ethylmethylamido)tantalum (TBTEMT)", "H₂O, water", "HNEtMe, ethylmethylamine"], "series": [{"series": "on α-cristobalite SiO₂(101) with 4.9 single silanols per nm²: first Ta(NtBu)L₃ binds at O–H and loses L as HL; and in this step H₂O replaces the grafted group's L with OH, releasing HL", "what_changes": "the ligand L", "here": "NEtMe"}, {"series": "on α-cristobalite SiO₂(101) with 4.9 single silanols per nm²: first Ta(NtBu)(NEtMe)₃ binds at O–H and loses NEtMe as HNEtMe; and in this step HY replaces the grafted group's NEtMe with Y, releasing HNEtMe", "what_changes": "the molecule HY", "here": "H₂O"}, {"series": "on α-cristobalite SiO₂(101) with 4.9 single silanols per nm²: first Ta(NtBu)(NEtMe)₃ binds at O–H and loses NEtMe as HNEtMe; and in this step H₂O replaces the grafted group's NEtMe with OH, releasing HNEtMe, with or without a helper, whose own adsorption counts in energies from the gas", "what_changes": "the helping molecule", "here": "none"}], "method": {"slab": "The slab was cut from the bulk crystal, with two sheets of tetrahedra. Its lowest layers are held at the bulk's places, and their cut bonds are capped with H. Its top was annealed with the learned potential PET-MAD-S 1.6, and r²SCAN+rVV10 then chose among several forms. The cell has r²SCAN+rVV10's own lattice constants. For this record DFT relaxed all but the 40 held atoms of the slab's 150 (TaSi₃₂C₁₀H₄₀N₃O₆₄), in a periodic cell of 12.86 by 12.86 Å at 99° (1.63 nm²) that is 27.5 Å high. Any DFT that went into making the slab beforehand, as for its lattice constants, was done in our DFT code, another plane-wave PAW code.", "dft": "Plane-wave PAW DFT in VASP 6.6.1, with a cutoff of 500 eV, the Γ point alone, Gaussian smearing of 0.01 eV and a dipole correction. Each gas is one molecule in a box, at the same cutoff. The PAW datasets are VASP's C_GW_new, H_GW, N_GW_new, O_GW_new, Si and Ta_sv_GW, whose projectors are applied in real space on slabs. Structures were converged on r²SCAN+rVV10's own forces, to 0.03 eV/Å unless a doubt says otherwise, by our optimiser, in which a learned potential only chooses the next point. Each energy is then a single point from a fresh start, with its total moment held at a whole number. Where a closed shell on a slab had orbitals that polarise easily, or a narrow gap, a start with opposed moments was tried too, and a triplet if that won, if the gap was narrow or, in r²SCAN+rVV10, if one atom had filled and empty levels close together. A molecule with a small gap was tried at other total moments. Other methods began from r²SCAN+rVV10's moments, and on a slab kept an open shell's total. The lowest state is given, and that search can miss a lower one. The values in HSE06-D3(BJ), rev-vdW-DF2 and RPBE are such single points on r²SCAN+rVV10's structures, and not those methods' own minima or saddles. RPBE has no dispersion term, so can put a state that dispersion binds, as it does a large adsorbed molecule, far too high. Short launches in RPBE start each run, seed its spins, and print the charges of r²SCAN+rVV10's orbitals, which they then hold still. Their energies and forces, of which VASP can warn, aren't used.", "search": "Paths were searched with the potential PET-MAD (PET-MAD-S 1.6, learned from r²SCAN without spin), with D3(BJ) added. From 5 choices of reacting atoms it relaxed 283 poses with the bonds half made, tried to climb from 33 of them to saddles, and drove the bonds from 20 other starts, and found 45 paths, repeats included. The choices were of these sorts: at the grafted Ta, with the molecule's hydrogen going straight to the NEtMe; at the grafted Ta, with the molecule's proton passed on by an OH bonded to one Si. A second learned potential made 174 further searches for saddles and relaxed 200 poses of the adsorbed gas. The path that is given began as the second potential's proposal. 4 of the lowest paths were then tried in DFT. The record gives one that runs downhill from the gas if there is one, and otherwise the lowest, preferring those without side reactions. Each saddle has a negative curvature in DFT, and was followed down on both sides. A lower path, or another reaction altogether, may exist. Any barrier between the gas and the path's start wasn't searched for in DFT.", "zero_point_terms": "They are harmonic, from the vibrations of 18 atoms at and around the reacting bonds, with all the others held. Each is for r²SCAN+rVV10's own states, and needn't suit a method whose value is between others. None is given for a value whose free molecule isn't wholly among those atoms. DFT's are from central differences of 0.03 Å, which soften the turning of an X–H, so that a free H₂'s or HF's reads up to about 200i cm⁻¹. "}, "known_errors": ["This sort of step missed our check against measurements. Against 4 measured apparent activation energies, of silanes with silica's OH and of water with Al–CH₃, with zero-point terms added, r²SCAN+rVV10 was off by 0.27 eV on average (31% of their mean size), and too low in 2. On the same structures the error was 0.26 eV (30%) in HSE06-D3(BJ), 0.28 eV (33%) in rev-vdW-DF2, 0.48 eV (56%) in RPBE. Of 5 differences over 0.3 eV between those cases, r²SCAN+rVV10 had the right sign in 3, and was off by 0.45 eV (55%) on average. One reference was measured in supercritical CO₂, and one is our slope through two measured rates. No barrier of a metal precursor, or on a nitride, was checked. As a rough test of energies, one molecule's ligand exchanges in r²SCAN+rVV10 released this share of a whole cycle's measured heat, which includes the film's condensation: 72% for Al₂O₃. These checks, and any counts of repeated searches, are from calculations in our DFT code, another code. On our DFT code's structures for 81 cases, VASP's barriers and energies differed from that code's by a mean 0.016 eV in r²SCAN+rVV10 (1.4% of their mean size), by 0.009 eV or less in HSE06-D3(BJ) and RPBE (under 1%), and by 0.031 eV in rev-vdW-DF2 (3%). In the 38 quickest of 64 cases that were repeated whole, r²SCAN+rVV10's values differed by a median 0.013 eV (1%). But three of those searches ended with another path or site, and had values up to fourfold, or 1.5 eV, apart.", "In 97 random steps of this kind, searched with one potential, a second search with twice the tries found a path more than 0.1 eV lower, or one with no barrier, in 16, where barriers averaged 0.9 eV. Three slower ones hadn't ended, and neither search can find a mechanism that wasn't among its routes.", "In our DFT code, a finer k-mesh moved barriers and reaction energies by under 0.01 eV on average (under 1%), and by 0.17 eV at most.", "Energies are electronic ones, extrapolated to no smearing, with no zero-point, thermal or entropy terms and no spin–orbit coupling. They hold for this slab and coverage, and the slab's size wasn't varied for this case."], "doubts": ["Some of these results are doubtful; see the notes after them."], "reacting_bonds": {"site_and_mechanism": "at the grafted Ta, with the molecule's proton passed on by an OH bonded to one Si", "bonds_to_form": ["Ta112–O151", "H152–O105", "H109–N141"], "bonds_to_break": ["O151–H152", "O105–H109"], "bonds_free_to_break_or_stay": ["Ta112–N141"]}, "outcome": "One saddle was found on the path. The path's largest rise is from the path's end to the products apart.", "values": [{"quantity": "barrier", "definition": "The energy of the saddle less that of the adsorbed complex. The path itself starts 0.42 eV above the latter, and no barrier between those two was calculated.", "eV": {"r²SCAN+rVV10": 0.46, "HSE06-D3(BJ)": 0.61, "rev-vdW-DF2": 0.51, "RPBE": 0.61}, "agreement": "The slab's 3 methods with dispersion span 0.15 eV, or 33% of r²SCAN+rVV10's value.", "zero_point_term_to_add_eV": {"r²SCAN+rVV10": -0.04}}, {"quantity": "saddle's energy from the gas", "definition": "The energy of the saddle less that of the reactants apart. It's negative where the saddle lies below the gas's level.", "eV": {"r²SCAN+rVV10": -0.28, "HSE06-D3(BJ)": -0.09, "rev-vdW-DF2": -0.2, "RPBE": 0.35}, "agreement": "The slab's 3 methods with dispersion agree on the sign, and span 0.19 eV, or 68% of r²SCAN+rVV10's value. RPBE, without dispersion, has the opposite sign to r²SCAN+rVV10.", "zero_point_term_to_add_eV": {"r²SCAN+rVV10": 0.08}}, {"quantity": "reverse barrier", "definition": "The energy of the saddle less that of the path's end.", "eV": {"r²SCAN+rVV10": 0.5, "HSE06-D3(BJ)": 0.51, "rev-vdW-DF2": 0.48, "RPBE": 0.51}, "agreement": "The slab's 3 methods with dispersion span 0.03 eV, or 6% of r²SCAN+rVV10's value.", "zero_point_term_to_add_eV": {"r²SCAN+rVV10": -0.12}}, {"quantity": "largest rise", "definition": "Each method's own largest rise from one state to a later one, between the reactants and the products, among the states that it calculated. In r²SCAN+rVV10 it's from the path's end to the products apart.", "eV": {"r²SCAN+rVV10": 1.01, "HSE06-D3(BJ)": 0.92, "rev-vdW-DF2": 0.94, "RPBE": 0.61}, "agreement": "The slab's 3 methods with dispersion span 0.09 eV, or 9% of r²SCAN+rVV10's value."}, {"quantity": "adsorption energy", "definition": "The energy of the adsorbed complex less that of the reactants apart. It's negative where the gas binds, before it reacts. Only places near the reacting sites were searched.", "eV": {"r²SCAN+rVV10": -0.74, "HSE06-D3(BJ)": -0.7, "rev-vdW-DF2": -0.7, "RPBE": -0.26}, "agreement": "The slab's 3 methods with dispersion agree on the sign, and span 0.04 eV, or 5% of r²SCAN+rVV10's value. RPBE, without dispersion, has the same sign as r²SCAN+rVV10.", "zero_point_term_to_add_eV": {"r²SCAN+rVV10": 0.12}}, {"quantity": "reaction energy", "definition": "The energy of the products apart less that of the reactants apart. It's negative where the step releases energy. The surface after was relaxed from this path's end, and may not be in its lowest form.", "eV": {"r²SCAN+rVV10": 0.22, "HSE06-D3(BJ)": 0.22, "rev-vdW-DF2": 0.24, "RPBE": -0.49}, "agreement": "The slab's 3 methods with dispersion agree on the sign, and span 0.02 eV, or 9% of r²SCAN+rVV10's value. RPBE, without dispersion, has the opposite sign to r²SCAN+rVV10."}, {"quantity": "reaction energy to the lowest product found", "definition": "The same equation's energy, to the lowest product of a separate search over sites and conformers, which a learned potential proposed and DFT relaxed. No path to that product was calculated. This case's series take this value. Its route or site, before it relaxed: at the grafted Ta, with the molecule's hydrogen going straight to the NEtMe. In it Ta112 is bonded to N117, O98, N129, O151 and O105; O151 is bonded to H153 and Ta112.", "eV": {"r²SCAN+rVV10": -0.52, "HSE06-D3(BJ)": -0.4, "rev-vdW-DF2": -0.47, "RPBE": -0.74}, "agreement": "The slab's 3 methods with dispersion agree on the sign, and span 0.12 eV, or 23% of r²SCAN+rVV10's value. RPBE, without dispersion, has the same sign as r²SCAN+rVV10."}, {"quantity": "reaction energy before anything leaves", "definition": "The energy of the path's end less that of the reactants apart.", "eV": {"r²SCAN+rVV10": -0.79, "HSE06-D3(BJ)": -0.6, "rev-vdW-DF2": -0.68, "RPBE": -0.16}, "agreement": "The slab's 3 methods with dispersion agree on the sign, and span 0.19 eV, or 24% of r²SCAN+rVV10's value. RPBE, without dispersion, has the same sign as r²SCAN+rVV10.", "zero_point_term_to_add_eV": {"r²SCAN+rVV10": 0.2}}, {"quantity": "desorption energy of what leaves", "definition": "The energy of the products apart less that of the path's end. It includes the surface's relaxation afterwards, and no barrier to it was searched for.", "eV": {"r²SCAN+rVV10": 1.01, "HSE06-D3(BJ)": 0.82, "rev-vdW-DF2": 0.91, "RPBE": -0.33}, "agreement": "The slab's 3 methods with dispersion agree on the sign, and span 0.19 eV, or 19% of r²SCAN+rVV10's value. RPBE, without dispersion, has the opposite sign to r²SCAN+rVV10."}], "rate_constants": {"about": "log₁₀ of rates in s⁻¹ over one saddle at one site, by harmonic transition-state theory. Each takes its method's energies, and r²SCAN+rVV10's quantum vibrations of the atoms that the zero-point terms cover, with those under 50 cm⁻¹ raised to that. The spread is that of the methods with dispersion. It isn't the whole error, since tunnelling, other paths, anharmonic motion and the other atoms' entropy are left out. None is given where a barrier is too low for the theory, or from a molecule that the method binds by under 3kT. They haven't been checked against measurements, and aren't rates of growth or etching.", "tables": [{"of": "From the gas over the saddle. It's for a free site and an ideal gas at 1 Torr, and holds while adsorbed molecules mostly desorb again. None is given where they would mostly fill the site. The products lie above this saddle, so the whole step can be far slower.", "rates": [{"celsius": 100, "log10_per_second": {"r²SCAN+rVV10": 4.2, "HSE06-D3(BJ)": 1.7, "rev-vdW-DF2": 3.0, "RPBE": -4.3}, "spread_in_decades": 2.5}, {"celsius": 200, "log10_per_second": {"r²SCAN+rVV10": 3.4, "HSE06-D3(BJ)": 1.4, "rev-vdW-DF2": 2.5, "RPBE": -3.3}, "spread_in_decades": 2.0}, {"celsius": 300, "log10_per_second": {"r²SCAN+rVV10": 3.0, "HSE06-D3(BJ)": 1.3, "rev-vdW-DF2": 2.2, "RPBE": -2.6}, "spread_in_decades": 1.7}, {"celsius": 400, "log10_per_second": {"r²SCAN+rVV10": 2.6, "HSE06-D3(BJ)": 1.2, "rev-vdW-DF2": 1.9, "RPBE": -2.1}, "spread_in_decades": 1.4}]}, {"of": "From the adsorbed complex over the saddle. The molecule can desorb instead, so this doesn't rank gases by how readily they react. The products lie above this saddle, so the whole step can be far slower.", "rates": [{"celsius": 100, "log10_per_second": {"r²SCAN+rVV10": 6.4, "HSE06-D3(BJ)": 4.3, "rev-vdW-DF2": 5.7, "RPBE": 4.3}, "spread_in_decades": 2.1}, {"celsius": 200, "log10_per_second": {"r²SCAN+rVV10": 7.5, "HSE06-D3(BJ)": 5.8, "rev-vdW-DF2": 6.9, "RPBE": 5.8}, "spread_in_decades": 1.7}, {"celsius": 300, "log10_per_second": {"r²SCAN+rVV10": 8.2, "HSE06-D3(BJ)": 6.8, "rev-vdW-DF2": 7.7, "RPBE": null}, "spread_in_decades": 1.4}, {"celsius": 400, "log10_per_second": {"r²SCAN+rVV10": 8.6, "HSE06-D3(BJ)": 7.5, "rev-vdW-DF2": 8.3, "RPBE": null}, "spread_in_decades": 1.1}]}, {"of": "Backwards from the path's end over the saddle. The molecule can desorb instead, so this doesn't rank gases by how readily they react.", "rates": [{"celsius": 100, "log10_per_second": {"r²SCAN+rVV10": 7.4, "HSE06-D3(BJ)": 7.4, "rev-vdW-DF2": 7.7, "RPBE": null}, "spread_in_decades": 0.3}, {"celsius": 200, "log10_per_second": {"r²SCAN+rVV10": 8.6, "HSE06-D3(BJ)": 8.6, "rev-vdW-DF2": 8.8, "RPBE": null}, "spread_in_decades": 0.2}, {"celsius": 300, "log10_per_second": {"r²SCAN+rVV10": 9.3, "HSE06-D3(BJ)": 9.3, "rev-vdW-DF2": 9.5, "RPBE": null}, "spread_in_decades": 0.2}, {"celsius": 400, "log10_per_second": {"r²SCAN+rVV10": 9.9, "HSE06-D3(BJ)": 9.9, "rev-vdW-DF2": 10.0, "RPBE": null}, "spread_in_decades": 0.1}]}]}, "notes": ["The search met a form of the surface 0.07 eV below the one that it began from, and energies count from the lower. A state that doesn't share that form may be too high by about as much.", "HSE06-D3(BJ)'s exact exchange is on VASP's coarser grid (PRECFOCK = Fast). "], "states": {"about": "All of these are r²SCAN+rVV10's, unless a key names another method. An atom's number is its place in the cell, and a bonded neighbour is any atom within about 1.3 times the sum of the covalent radii, which at a saddle can be a mere contact. Energies count from the surface before the step, with any arriving gas far away. An imaginary wavenumber is from DFT's curvature along a direction that the optimiser's model gave, so its size is roughly a lower limit. Stiff vibrations are the harmonic ones above 1300 cm⁻¹, of the atoms around the reacting bonds alone. A slab's gap and edges are those of the whole thin slab at its k-points, surface states and underside included, so they aren't the material's own. Where a molecule has no bound empty level, its LUMO is a state of its box. The dipole is the whole cell's, and is positive where its positive end is on top. Bader's charges are from VASP's smooth valence density, in basins that critic2 found, and in tests lay up to 0.23 e from those of our DFT code (about 6% of Si's, and 10% of H's). Bader's charges are left out where their basins were doubtful, and on a slab with covalent bonds between like atoms, where their signs can mislead. Hirshfeld's are on another scale, and are usually several times smaller. ", "in_order": [{"state": "the surface before the step", "is": "a minimum", "lengths_Å": {"H109–N141": 3.11, "O105–H109": 0.98, "Ta112–N141": 1.97}, "bonded_neighbours_Å": {"O105": "H109 0.98, Si82 1.62", "H109": "O105 0.98", "Ta112": "N117 1.81, N129 1.97, N141 1.97, O98 1.93", "N141": "C140 1.46, C142 1.46, Ta112 1.97"}, "bader_charges_e": {"O105": -1.49, "H109": 0.65, "Ta112": 2.52, "N141": -1.29}, "hirshfeld_charges_e": {"O105": -0.28, "H109": 0.11, "N141": -0.23}, "gap_eV": {"r²SCAN+rVV10": 4.31, "HSE06-D3(BJ)": 5.08}, "band_edges_from_the_vacuum_eV": {"r²SCAN+rVV10": {"highest_filled": -5.3, "lowest_empty": -0.99}, "HSE06-D3(BJ)": {"highest_filled": -5.91, "lowest_empty": -0.83}}, "dipole_e_Å": 0.54}, {"state": "the arriving gas", "is": "a molecule of H₂O", "lengths_Å": {"O151–H152": 0.96}, "stiff_vibrations_per_cm": [1629, 3778, 3882], "bonded_neighbours_Å": {"O151": "H152 0.96, H153 0.96", "H152": "O151 0.96"}, "bader_charges_e": {"O151": -1.25, "H152": 0.62}, "hirshfeld_charges_e": {"O151": -0.31, "H152": 0.15}, "homo_lumo_gap_eV": {"r²SCAN+rVV10": 7.19, "HSE06-D3(BJ)": 7.95}}, {"state": "the adsorbed complex", "is": "a minimum off the path, the lowest that was found with the gas whole, which may lie at another site", "energy_eV": -0.74, "lengths_Å": {"O151–H152": 0.98, "O151–H101": 1.62, "H152–O104": 1.86}, "bonded_neighbours_Å": {"H101": "O97 1.00", "O104": "H108 0.98, Si81 1.63", "O151": "H153 0.97, H152 0.98", "H152": "O151 0.98"}, "bader_charges_e": {"H101": 0.71, "O104": -1.47, "O151": -1.35, "H152": 0.69, "sum over the atoms from the gas": 0.01}, "hirshfeld_charges_e": {"H101": 0.11, "O104": -0.26, "O151": -0.24, "H152": 0.12}, "gap_eV": {"r²SCAN+rVV10": 4.24, "HSE06-D3(BJ)": 5.03}, "dipole_e_Å": 0.46}, {"state": "the path's start", "is": "a minimum", "energy_eV": -0.33, "lengths_Å": {"Ta112–O151": 2.45, "H152–O105": 1.64, "H109–N141": 2.24, "O151–H152": 0.99, "O105–H109": 0.97, "Ta112–N141": 2.03}}, {"state": "the saddle", "is": "a saddle", "energy_eV": -0.28, "lengths_Å": {"Ta112–O151": 2.4, "H152–O105": 1.55, "H109–N141": 1.47, "O151–H152": 1.01, "O105–H109": 1.1, "Ta112–N141": 2.1}, "angles_deg": {"H152–O151–Ta112": 103, "N141–Ta112–O151": 78, "O151–H152–O105": 165, "H109–O105–H152": 82, "O105–H109–N141": 160, "Ta112–N141–H109": 104}, "imaginary_wavenumber_per_cm": 273, "bonded_neighbours_Å": {"O105": "H109 1.10, Si82 1.60", "H109": "O105 1.10", "Ta112": "N117 1.78, N129 1.99, N141 2.10, O98 1.97, O151 2.40", "N141": "C142 1.47, C140 1.48, Ta112 2.10", "O151": "H153 0.97, H152 1.01, Ta112 2.40", "H152": "O151 1.01"}, "hirshfeld_charges_e": {"O105": -0.28, "H109": 0.09, "N141": -0.19, "O151": -0.22, "H152": 0.1}, "gap_eV": {"r²SCAN+rVV10": 4.13, "HSE06-D3(BJ)": 5.04}, "dipole_e_Å": 0.4}, {"state": "the path's end", "is": "a minimum", "energy_eV": -0.79, "lengths_Å": {"Ta112–O151": 2.2, "H152–O105": 1.03, "H109–N141": 1.03, "O151–H152": 1.5, "O105–H109": 1.9, "Ta112–N141": 2.23}, "bonded_neighbours_Å": {"O105": "H152 1.03, Si82 1.61", "H109": "N141 1.03", "Ta112": "N117 1.80, N129 1.98, N141 2.23, O98 1.95, O151 2.20", "N141": "H109 1.03, C142 1.48, C140 1.50, Ta112 2.23", "O151": "H153 0.97, Ta112 2.20", "H152": "O105 1.03"}, "bader_charges_e": {"O105": -1.53, "H109": 0.53, "Ta112": 2.55, "N141": -1.25, "O151": -1.33, "H152": 0.69}, "hirshfeld_charges_e": {"O105": -0.31, "H109": 0.1, "N141": -0.11, "O151": -0.31, "H152": 0.09}, "gap_eV": {"r²SCAN+rVV10": 4.0, "HSE06-D3(BJ)": 4.9}, "dipole_e_Å": 0.74}, {"state": "the surface after the step", "is": "a minimum", "lengths_Å": {"Ta112–O151": 1.95, "H152–O105": 0.98, "O151–H152": 1.68}, "stiff_vibrations_per_cm": [3315, 3548], "bonded_neighbours_Å": {"O105": "H152 0.98, Si82 1.60", "Ta112": "N117 1.78, N129 1.97, O98 1.92, O151 1.95", "O151": "H153 0.98, Ta112 1.95", "H152": "O105 0.98"}, "bader_charges_e": {"O105": -1.53, "Ta112": 2.58, "O151": -1.31, "H152": 0.71}, "hirshfeld_charges_e": {"O105": -0.31, "O151": -0.34, "H152": 0.1}, "gap_eV": {"r²SCAN+rVV10": 3.77, "HSE06-D3(BJ)": 4.64}, "band_edges_from_the_vacuum_eV": {"r²SCAN+rVV10": {"highest_filled": -5.4, "lowest_empty": -1.63}, "HSE06-D3(BJ)": {"highest_filled": -5.99, "lowest_empty": -1.35}}, "dipole_e_Å": 0.12}, {"state": "the leaving gas", "is": "a molecule of C₃H₉N", "lengths_Å": {"H109–N141": 1.02}, "bonded_neighbours_Å": {"H109": "N141 1.02", "N141": "H109 1.02, C142 1.45, C140 1.46"}, "bader_charges_e": {"H109": 0.38, "N141": -1.13}, "hirshfeld_charges_e": {"H109": 0.1, "N141": -0.17}, "homo_lumo_gap_eV": {"r²SCAN+rVV10": 5.11, "HSE06-D3(BJ)": 5.58}}]}, "structures": {"about": "Positions in Å of the reacting groups and the atoms that hold them, with the vacuum along +z. The slab is periodic in its plane, so two bonded atoms may be printed a cell apart. The minima and saddles are r²SCAN+rVV10's.", "the path's start": "Si82 3.47 2.74 12.79; O98 3.28 -1.45 13.86; O105 3.25 2.16 14.30; H109 3.94 1.67 14.78; Ta112 3.12 -1.34 15.85; N117 4.26 -2.59 16.40; N129 1.43 -2.04 16.65; C139 5.56 0.12 18.48; C140 5.31 0.45 17.02; N141 3.90 0.37 16.60; C142 3.10 1.40 17.27; H143 6.63 0.09 18.69; H144 5.11 0.85 19.15; H145 5.14 -0.87 18.71; H146 5.90 -0.22 16.39; H147 5.68 1.47 16.81; H148 3.53 2.40 17.10; H149 2.08 1.41 16.89; H150 3.05 1.24 18.35; O151 1.53 0.28 14.93; H152 2.12 1.03 14.66; H153 1.35 -0.19 14.09", "the saddle": "Si82 3.46 2.74 12.84; O98 3.33 -1.50 13.89; O105 3.22 2.16 14.32; H109 3.74 1.55 15.06; Ta112 3.24 -1.14 15.82; N117 4.45 -2.26 16.50; N129 1.65 -1.77 16.85; C139 5.85 0.65 17.99; C140 5.43 0.96 16.56; N141 3.99 0.77 16.29; C142 3.16 1.58 17.19; H143 6.94 0.68 18.07; H144 5.45 1.38 18.70; H145 5.50 -0.35 18.27; H146 5.99 0.33 15.87; H147 5.68 2.00 16.32; H148 3.51 2.63 17.18; H149 2.12 1.58 16.86; H150 3.19 1.22 18.23; O151 1.58 0.30 14.86; H152 2.13 1.09 14.54; H153 1.36 -0.17 14.04", "the path's end": "Si82 3.47 2.80 12.83; O98 3.20 -1.63 13.92; O105 3.37 2.24 14.34; H109 4.09 1.15 15.71; Ta112 2.97 -1.23 15.81; N117 4.04 -2.50 16.52; N129 1.31 -1.76 16.75; C139 5.44 -0.09 18.52; C140 5.40 0.47 17.11; N141 4.01 0.59 16.58; C142 3.13 1.40 17.46; H143 6.48 -0.31 18.79; H144 5.05 0.61 19.26; H145 4.87 -1.02 18.57; H146 5.95 -0.16 16.42; H147 5.85 1.47 17.09; H148 3.65 2.32 17.76; H149 2.23 1.66 16.91; H150 2.87 0.83 18.35; O151 1.78 0.37 14.90; H152 2.65 1.53 14.51; H153 1.62 -0.04 14.04"}, "notes_on_the_results": {"doubts": ["The path's start lies 0.42 eV above the adsorbed complex. No path up to it was converged, so a higher saddle may lie there. Or a much easier way may start from that complex.", "Another proposed path, which might be lower, came to nothing in DFT. Its hardest step came after the ligand was freed.", "This path's product lies 0.7 eV above the lowest that was found in r²SCAN+rVV10, so the rise to it is this path's alone, and the step's may be far lower."]}, "run_times": ["search for the lowest product with the learned potential PET-MAD and D3(BJ), 2 runs (153 to 163 atoms): 504 to 1,278 s each on 16 vCPUs (AMD EPYC, Intel Xeon).", "first guesses at the step's saddles with the learned potential PET-MAD and D3(BJ), 2 runs (153 to 163 atoms): 813 to 1,211 s each on 16 vCPUs (AMD EPYC).", "relaxations with a learned potential, and not DFT, 3 runs (140 to 153 atoms): 18 to 93 s each on one shared H100.", "checks of the proposed structures with the learned potential PET-MAD and D3(BJ), 3 runs (153 to 163 atoms): 76 to 951 s each on 8 vCPUs (AMD EPYC, Intel Xeon).", "r²SCAN+rVV10 relaxation in VASP, with the learned potential PET-MAD choosing the steps (112 atoms): 765 s on 16 vCPUs (AMD EPYC).", "r²SCAN+rVV10 single point in VASP, after a rough start in RPBE, 21 runs (112 to 153 atoms): 283 to 1,360 s each on 32 vCPUs (AMD EPYC, Intel Xeon).", "r²SCAN+rVV10 relaxation of a molecule in VASP, with the learned potential PET-MAD choosing the steps, 4 runs (3 to 51 atoms): 92 to 1,404 s each on 8 vCPUs (AMD EPYC, Intel Xeon).", "r²SCAN+rVV10 single point of a molecule in VASP, after a rough start in RPBE, 4 runs (3 to 51 atoms): 86 to 455 s each on 8 vCPUs (AMD EPYC, Intel Xeon).", "r²SCAN+rVV10 relaxation in VASP, with the learned potential PET-MAD choosing the steps, 17 runs (140 to 153 atoms): 440 to 2,352 s each on 32 vCPUs (AMD EPYC, Intel Xeon).", "search for the step's paths with the learned potential PET-MAD and D3(BJ) (153 atoms): 5,877 s on 16 vCPUs (Intel Xeon).", "searches for saddles and their ends with a learned potential, and not DFT, 3 runs (153 atoms): 14 to 314 s each on one shared H100.", "turning groups about their bonds, with no energies: 4 s on 4 vCPUs (Intel Xeon).", "r²SCAN+rVV10 search for saddles and their ends in VASP, with the learned potential PET-MAD choosing the steps (153 atoms): 75,916 s on 32 vCPUs (AMD EPYC).", "rev-vdW-DF2 single point in VASP, after a rough start in RPBE, 6 runs (140 to 153 atoms): 722 to 925 s each on 16 vCPUs (AMD EPYC, Intel Xeon).", "RPBE single point in VASP, after a rough start in RPBE, 6 runs (140 to 153 atoms): 476 to 794 s each on 16 vCPUs (AMD EPYC, Intel Xeon).", "HSE06-D3(BJ) single point in VASP, after a rough start in RPBE, 6 runs (140 to 153 atoms): 1,783 to 5,936 s each on 32 vCPUs (AMD EPYC, Intel Xeon).", "rev-vdW-DF2 single point of a molecule in VASP, after a rough start in RPBE, 2 runs (3 to 13 atoms): 31 to 79 s each on 8 vCPUs (AMD EPYC).", "RPBE single point of a molecule in VASP, after a rough start in RPBE, 2 runs (3 to 13 atoms): 17 to 40 s each on 8 vCPUs (AMD EPYC).", "HSE06-D3(BJ) single point of a molecule in VASP, after a rough start in RPBE, 2 runs (3 to 13 atoms): 25 to 65 s each on 8 vCPUs (AMD EPYC).", "r²SCAN+rVV10 force constants by finite differences in VASP, 5 runs (140 to 153 atoms): 4,587 to 14,678 s each on 32 vCPUs (AMD EPYC, Intel Xeon).", "r²SCAN+rVV10 force constants by finite differences in VASP, 2 runs (3 to 13 atoms): 363 to 2,721 s each on 8 vCPUs (AMD EPYC)."]}